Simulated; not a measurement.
{"formula": "La2MgIr5B2", "space_group": "P4/mbm", "property": "Mössbauer parameters", "of": {"nucleus": "193Ir"}, "method": {"name": "r²SCAN", "program": "dft", "known_error": "These runs use's own PAW data, which differ from the ground state's."}, "notes": ["Spin–orbit coupling is left out, which can move the gradients at and beside Ir. In our tests it moved some heavy elements' by next to nothing, and Bi's in Bi₂Se₃ by over half."], "structure": {"cell": {"a": 10.046, "c": 3.137}, "sites": [["La", "4g", 0.18, 0.68, 0], ["Mg", "2a", 0, 0, 0], ["Ir", "2c", 0, 0.5, 0.5], ["Ir", "8j", 0.0675, 0.2315, 0.5], ["B", "4g", 0.3808, 0.8808, 0]], "relaxed_in": "r²SCAN", "starting_structure": "a guess, made by putting other elements into a known structure and scaling its cell"}, "values": {"sites": {"Ir1": {"isomer_shift_mm_per_s": 0.11, "quadrupole_splitting_mm_per_s": -2.95, "Vzz_1e21_V_per_m2": -19.1, "asymmetry": 0.11, "Vzz_axis": "at right angles to c"}, "Ir2": {"isomer_shift_mm_per_s": 0.04, "quadrupole_splitting_mm_per_s": 3.04, "Vzz_1e21_V_per_m2": 19.7, "asymmetry": 0.1, "Vzz_axis": "at right angles to c"}}, "mean_isomer_shift_mm_per_s": 0.05}, "ground_state": {"method": "r²SCAN", "program": "dft", "energy_above_hull_meV_per_atom": 190, "magnetic_order": "none"}, "notes_on_the_results": {"notes": ["The parameters are for atoms at rest. Velocities are for the γ ray of 73 keV. The splitting has the sign of eQVzz, for the ground level's tabulated quadrupole moment Q of +751 mb (Stone, IAEA, INDC(NDS)-0833, 2021). A site's number counts its element's sites in the structure's order.", "By Löwdin's projections in the DFT code, Ir1's d orbitals hold 7.86 electrons, and dxy + dx²−y² − (dxz + dyz)/2 − dz² is +0.19, with z along the axis of Vzz; Ir2's d orbitals hold 8.03 electrons, and dxy + dx²−y² − (dxz + dyz)/2 − dz² is −0.12, with z along the axis of Vzz. These counts move charge from anions to cations, so they compare only between sites with like neighbours, and to about 0.03 electron. A positive imbalance makes Vzz more positive, but uneven p orbitals, which aren't counted, often outweigh it.", "The isomer shift is against Ir metal, from the density at the nucleus by a straight line that is fitted to the measured shifts of 7 sites. So few sites make the known error itself unsure, and five of them are complex ions, which we calculated in salts of our own choice."]}, "run_times": {"this_property": ["r²SCAN single point with electric field gradients (20 atoms, 600 k-points): 4.9 min on 4 vCPUs (Intel Xeon).", "r²SCAN single point with electric field gradients on a coarser k-mesh as a check (20 atoms, 288 k-points): 42 s on 4 vCPUs (Intel Xeon).", "r²SCAN single point (20 atoms, 288 k-points): 21 s on 16 vCPUs (Intel Xeon).", "Together these used 28 vCPU-minutes."]}}